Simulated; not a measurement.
{"formula": "CsOH", "space_group": "Cmc2_1", "property": "relaxed structure and ground state", "method": {"name": "PBE", "program": "VASP 6.6.1", "in_general": "The crystal is relaxed with density functional theory in VASP, a plane-wave PAW code, using PBE, a GGA functional, with spin. DFT starts from a learned potential's guess (PET-MAD or PET-OMat) where that lies near the starting structure, and from the starting structure too where the guess goes far. A few collinear magnetic orders are tried wherever a moment survives, and the relaxation keeps the starting symmetry unless such an order lowers it. All this is at 0 K, for perfectly ordered crystals, without zero-point energy, spin–orbit coupling, a Hubbard U or long-range dispersion forces. VASP gives the energies, forces and stresses, and our own optimiser moves the atoms and the cell, with the stress corrected for the finite cutoff.", "caveats": ["At room temperature it is in Cmcm, with each H in one of two places at random. This is an ordered model of it."]}, "values": {"volume_Å3_per_atom": 19.84, "density_g_per_cm3": 4.18, "formation_energy_eV_per_atom": -1.278, "band_gap_eV": 3.58, "least_direct_gap_eV": 3.58, "magnetic_order": "none"}, "structure": {"cell": {"a": 4.448, "b": 11.759, "c": 4.552}, "sites": [["Cs", "4a", 0, 0.1388, 0], ["O", "4a", 0, 0.3991, 0.0448], ["H", "4a", 0, 0.4601, 0.8987]], "relaxed_in": "PBE", "starting_structure": "a calculated one from the Materials Project", "before_relaxation": {"space_group": "Cmc2_1", "cell": {"a": 4.322, "b": 11.383, "c": 4.504}, "sites": [["Cs", "4a", 0, 0.1384, 0], ["O", "4a", 0, 0.4083, 0.0287], ["H", "4a", 0, 0.467, 0.8709]]}}, "notes_on_the_results": {"notes": ["Relaxed CsOH: space group Cmc2_1, 6 atoms in the primitive cell, 19.84 Å³ per atom, 4.18 g/cm³", "Neighbours: Cs has 7 O (3 at 3.07, 2 at 3.36 and 2 at 3.60 Å). O has 1 H at 0.98 Å and 7 Cs (3 at 3.07, 2 at 3.36 and 2 at 3.60 Å). H has 1 O at 0.98 Å, and faces 1 O at 2.31 Å (O–H···O 179°). The shortest Cs–Cs distance is 3.98 Å.", "The strongest bonds, judged by their lengths, form a three-dimensional network, which would be layers without the Cs–O bonds of 3.60 Å or more.", "Formation energy: −1.278 eV per atom, from bcc Cs (space group Im-3m), O₂ molecules and H₂ molecules.", "Magnetism: no moments survive from a start with parallel spins.", "Band gap (PBE): 3.58 eV, direct, at Γ."]}, "run_times": {"this_calculation": ["VASP, PBE single point, 2 runs (6 atoms): 17 s (200 k-points) and 23 s (48 k-points, spin-polarised, light settings) on 16 vCPUs.", "The learned potential PET-OMat, finite-difference Hessian to precondition DFT's relaxation (6 atoms): 9 s on 4 vCPUs (AMD EPYC).", "VASP, PBE relaxation (6 atoms, 48 k-points, 6 steps): 74 s on 16 vCPUs (AMD EPYC).", "VASP, PBE single point with band energies (6 atoms, 72 k-points, bands at 118 k-points): 43 s on 16 vCPUs (AMD EPYC).", "Together these used 42 vCPU-minutes."]}}